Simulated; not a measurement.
{"formula": "Cs4TlBr6", "space_group": "R-3", "property": "relaxed structure and formation energy", "method": {"name": "r²SCAN+rVV10", "program": "our DFT code"}, "notes": ["A learned potential took the relaxation's first steps, and DFT finished it. No distortion of lower symmetry was looked for, except any that an order of spins or orbitals brings, so the crystal may be unstable against one.", "The values with spin–orbit coupling rest on a further run, with no atom moved. All the others leave it out. In our tests on six compounds, our DFT code and VASP differed by 0.01 eV per atom on average in the coupling's effect on the formation energy.", "The hull is built from a list of measured and predicted phases of these elements, in the same method. Most of those were relaxed by a learned potential and then loosely by DFT, which in a few left the potential's cell as it was.", "Without spin–orbit coupling, which lowers free atoms of Tl, Pb, Bi and Po, the cohesive energy is too high.", "A label such as Cs1 counts that element's sites, in the structure's order.", "The formation energy is relative to bcc Cs, hcp Tl and solid Br₂."], "caution": "Some of these results are doubtful; see the notes after them.", "values": {"formation_energy_eV_per_atom": -1.693, "energy_above_hull_meV_per_atom": 22, "cohesive_energy_eV_per_atom": 3.0, "band_gap_eV": 0.79, "gap_is_direct": false, "least_direct_gap_eV": 0.95, "density_g_per_cm3": 4.38, "volume_Å3_per_atom": 41.84, "magnetic_order": "none", "formation_energy_with_spin_orbit_eV_per_atom": -1.681, "band_gap_with_spin_orbit_eV": 0.79, "least_direct_gap_with_spin_orbit_eV": 0.95, "dimensions_of_bonding": 3, "is_polar": false, "nearest_neighbours_Å": {"Tl–Br": 2.79, "Cs–Br": 3.51}, "neighbours": {"Cs1": "6 Br (3 at 3.51 and 3 at 3.62 Å) [distorted CsBr₆ trigonal prism]", "Cs2": "8 Br at 3.56 to 3.99 Å", "Tl1": "6 Br at 3.26 Å [TlBr₆ octahedron]", "Tl2": "6 Br at 2.79 Å [TlBr₆ octahedron]", "Br1": "1 Tl at 3.26 Å and 5 Cs at 3.51 to 3.67 Å", "Br2": "1 Tl at 2.79 Å and 5 Cs at 3.62 to 3.99 Å"}, "lowest_mixture_of_other_formulas": [{"formula": "CsBr", "space_group": "Pm-3m", "share_of_atoms": 0.561, "formation_energy_eV_per_atom": -2.06, "structure_is_from": "the Materials Project"}, {"formula": "Cs11Tl6Br29", "space_group": "C2", "share_of_atoms": 0.348, "formation_energy_eV_per_atom": -1.36, "structure_is_by_analogy": true}, {"formula": "TlBr", "space_group": "Pm-3m", "share_of_atoms": 0.091, "formation_energy_eV_per_atom": -0.954, "structure_is_from": "the Materials Project"}], "energy_above_that_mixture_meV_per_atom": 22}, "structure": {"cell": {"a": 13.605, "c": 17.228}, "sites": [["Cs", "6c", 0, 0, 0.2433], ["Cs", "18f", 0.0111, 0.3871, 0.747], ["Tl", "3a", 0, 0, 0], ["Tl", "3b", 0, 0, 0.5], ["Br", "18f", 0.0264, 0.207, 0.8903], ["Br", "18f", 0.0333, 0.8514, 0.4067]], "relaxed_in": "r²SCAN+rVV10", "before_relaxation": {"source": "a guess, made by putting other elements into another crystal's structure, and relaxing or resizing it with learned potentials", "space_group": "R-3", "cell": {"a": 13.915, "c": 17.25}, "sites": [["Cs", "6c", 0, 0, 0.2424], ["Cs", "18f", 0.014, 0.3913, 0.7499], ["Tl", "3a", 0, 0, 0], ["Tl", "3b", 0, 0, 0.5], ["Br", "18f", 0.025, 0.2051, 0.891], ["Br", "18f", 0.0387, 0.8591, 0.4069]]}}, "notes_on_the_results": {"notes": ["Learned potentials relaxed some other structures of this formula and put them higher, and DFT didn't calculate them, so one may still be lower. The nearest is in space group P4/mnc, and is estimated to lie about 35 meV per atom higher.", "The relaxed crystal is itself among the listed phases, one built by analogy with a form of Rb₄CdBr₆.", "No moments survive from a start with parallel spins.", "The band gap is indirect, from the zone-boundary point k = (0, 0, 1.5) to Γ. The least direct gap lies at the zone-boundary point k = (0.5, 0, 0.5). Here k is in the reciprocal axes of the conventional cell.", "At its size, the gap in r²SCAN+rVV10 is typically 20 to 40% too narrow, by our tests, and can be under half the real one."], "on_the_method": {"known_error": "On compounds with a large volume per atom in our tests, it missed measured formation enthalpies by 0.06 eV per atom and volumes by 1.7% on average. Its competing phases and elements may have used any of our builds. Put on one zero, their energies agreed within 0.13 meV per atom in nine of ten, but about one magnetic run in fifty ended in another state."}}, "run_times": {"relaxation_and_ground_state": ["The learned potential PET-MAD, first guess at the structure, which DFT may not use (22 atoms): 11 s on 4 vCPUs (AMD EPYC).", "Our DFT code, r²SCAN+rVV10 single point, 2 runs (22 atoms, 3×3×3 k-mesh): 7 s (spin-polarised) and 12 s on 16 vCPUs.", "Our DFT code, r²SCAN+rVV10 relaxation, 3 runs (22 atoms): from 9 s (54 k-points, 2 steps) to 37 s (3×3×3 k-mesh, 7 steps) on 16 vCPUs, summing to 58 s.", "Our DFT code, r²SCAN+rVV10 single point with band energies, 2 runs (22 atoms, 32 k-points): 10 s (bands at 26 k-points) and 23 s (bands at 28 k-points) on 16 vCPUs.", "Our DFT code, r²SCAN+rVV10+SOC single point with band energies (22 atoms, 3×3×3 k-mesh, bands at 9 k-points): 31 s on 16 vCPUs (AMD EPYC).", "Together these used 38 vCPU-minutes."]}}